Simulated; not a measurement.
{"formula": "GdIrCu", "space_group": "Imma", "property": "Mössbauer parameters", "of": {"nucleus": "155Gd"}, "method": {"name": "r²SCAN", "program": "dft", "known_error": "In our tests its isomer shifts missed 17 measured ones by 0.02 mm/s on average, of a range of 0.7."}, "notes": ["The parameters are for atoms at rest. Velocities are for the γ ray of 86.5 keV. The coupling is eQVzz, for the ground level's tabulated quadrupole moment Q of +1270 mb (Stone, IAEA, INDC(NDS)-0833, 2021).", "The isomer shift is against a source in SmPd₃, from the density at the nucleus by a straight line that is fitted to the measured shifts of 17 sites. Thirteen of those sites are in closely related silicides, and none is in an oxide. In our tests on three metals, Vzz was 0.4 to 1.6 times the measured one.", "Spin–orbit coupling is left out, which can move the gradients at and beside Gd and Ir. In our tests it moved some heavy elements' by next to nothing, and Bi's in Bi₂Se₃ by over half.", "The gradients are those of the magnetic state, whose order, uneven filling of the orbitals or slight distortion can give a site a gradient or an asymmetry that the structure's symmetry forbids.", "The remaining notes are on the crystal's structure and ground state.", "r²SCAN can choose the wrong magnetic order in a metal."], "caution": "Some of these results are doubtful; see the notes after them.", "values": {"sites": {"Gd": {"isomer_shift_mm_per_s": 0.1, "quadrupole_coupling_mm_per_s": -0.33, "Vzz_1e21_V_per_m2": -0.74, "asymmetry": 0.29, "Vzz_axis": "along a"}}}, "structure": {"cell": {"a": 4.963, "b": 5.546, "c": 7.491}, "sites": [["Gd", "4e", 0, 0.25, 0.6243], ["Ir", "4a", 0, 0, 0], ["Cu", "4c", 0.25, 0.25, 0.25]], "relaxed_in": "r²SCAN", "starting_structure": "a calculated one, made by putting other elements into a structure from the Materials Project or the Crystallography Open Database and relaxing it with the learned potential PET-OMat"}, "ground_state": {"method": "r²SCAN", "program": "dft", "energy_above_hull_meV_per_atom": 0, "magnetic_order": "ferromagnetic", "kind_of_order_is_decided_in_this_method": false}, "notes_on_the_results": {"notes": ["At Gd, a coarser mesh of k-points changes the quadrupole coupling by 0.02 mm/s.", "No hyperfine field is given, since in our tests at Eu and Gd its contact part was 3 to 8 times the whole measured field.", "The remaining notes are on the crystal's structure and ground state.", "The magnetic order is undecided, since the lowest states are too close to rank with confidence."]}, "run_times": {"this_property": ["r²SCAN single point with electric field gradients, 2 runs (6 atoms, spin-polarised): 2.2 min (1,728 k-points) and 3.4 min (3,888 k-points) on 16 vCPUs (Intel Xeon)."]}}